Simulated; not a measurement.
{"material": "amorphous SiO₂/largely crystalline HfO₂ with an oxide layer of 75% Be and 25% Mg", "family": "dipole layers between amorphous silica and largely crystalline hafnia", "design": {"dopant": "Be", "codopant": "Mg", "share": 25}, "added_cations_1e14_per_cm2": {"Be": 5.44, "Mg": 1.81}, "method": "Learned potentials made this structure. NEP89 quenched the two films, and PET-MAD relaxed them, and then, with every mass set to 25 u, melted the middle of the stack at 5000 K, held it at 3200 K for 4.5 ps, cooled it to 1400 K in 9 ps and then to 100 K, and relaxed it. r²SCAN at 500 eV (PAW, Γ point, dipole correction) then relaxed it for up to 12 steps, towards 0.12 eV/Å. Atoms tagged 0 stayed where the potentials put them, and those tagged 2 moved as one body. The undoped stacks' and crystalline oxides' values were calculated beforehand in the DFT code, with the same PAW files. A threshold shift is the vacuum step of a blank, which is the same stack with a layer of HfO₂, less this stack's.", "check_against_measurements": "This method missed its check: for six elements, differences between mean shifts were 0.32 V off, where 0.25 was allowed and predicting no change gives 0.44. That supports a large change's direction, and not its size. The other quantities are unchecked. No measured shift was compared for Be.", "limits": "There is no silicon channel, gate metal or fixed charge, and the layer was put at the interface by hand. The potentials have no explicit long-range electrostatics. PET-MAD's energies favour large dipoles more than r²SCAN's do, so it probably exaggerates differences between layers. The slab's free faces can set its gap. The melt's height is fixed by an assumed volume for each oxide, which the added thickness mostly repeats.", "note": "This is one small glass. Its step scatters from glass to glass by 0.6 to 1.2 V, depending on the layer, so only the mean of many is a prediction. A state's shares are as the DFT code divides it among the atoms, and another division would give other shares.", "zero_of_the_shifts": "The blank only adds HfO₂ to HfO₂, which should shift nothing, yet its vacuum step lies 0.26 ± 0.05 V from that of the stack with no layer, for an unknown cause. So the zero of these shifts is unsure by about that much, and those from the blank were mostly more negative than the measured ones.", "threshold_shift_of_all_cells_V": {"mean": 0.016, "standard_error": 0.08, "cells": 127, "mean_from_the_stack_with_no_layer": 0.277}, "r2SCAN": {"vacuum_step_hafnia_less_silica_eV": -1.588, "slab_gap_eV": 4.297, "highest_filled_state_shares": {"O": 0.94, "Si": 0.02, "Hf": 0.03, "Be": 0.01, "Mg": 0.0}, "lowest_empty_state_shares": {"O": 0.4, "Si": 0.0, "Hf": 0.6, "Be": 0.0, "Mg": 0.0}, "threshold_shift_V": 0.562, "largest_force_left_eV_per_angstrom": 0.061, "dopants": {"Be": {"effective_coordination_number": 3.2, "oxygen_bond_angstrom": 1.584, "share_of_its_oxygens_on_Si": 0.29, "share_of_its_oxygens_on_Hf": 0.76}, "Mg": {"effective_coordination_number": 3.73, "oxygen_bond_angstrom": 1.97, "share_of_its_oxygens_on_Si": 0.86, "share_of_its_oxygens_on_Hf": 0.43}}, "Si_O_Si_bridges": 42, "oxygens_on_one_Si": 12, "O_O_bonds": 0}, "structure_from_the_learned_potentials": {"cell_angstrom": [10.5, 10.5, 28.0], "elements": "O Si O Si O O O O O O Si O Si O O O O Si O Si O O O Si O O Si O O O O Si Si Si O O Si O Si O O O O O O O Si Si Si O Si O Si Si O Si O O O O Si O Si Si O O O O O O Si O O Hf O O O O O O O Hf O O Hf O O Hf Hf Hf Hf O O O O O Hf O O O O O Hf O Hf Hf Hf O Hf O Hf Hf O O O Hf O Hf Hf O O O O Hf O O O O O O Hf O O Hf O O Hf O O Hf Hf O O O Be O O O O O Be Be Be O O Mg Be O Be Mg", "tags": "1000110001011011010110111001100111110001110011100010011110000100000001001121121222111222111222112121122121211221121121122122122221122211211222111111111111111111", "positions_angstrom": [[1.122, 3.62, 10.174], [8.499, 0.38, 6.619], [6.005, 5.307, 8.212], [9.253, 5.872, 7.154], [3.939, 0.186, 11.223], [7.036, 3.327, 9.842], [2.183, 1.842, 8.4], [8.112, 10.235, 8.062], [0.698, 2.908, 6.48], [6.371, 8.819, 9.22], [9.8, 2.844, 7.327], [0.15, 6.248, 10.418], [1.038, 2.109, 9.523], [5.594, 0.103, 7.593], [4.343, 5.613, 12.634], [5.944, 1.219, 12.618], [1.512, 9.627, 8.069], [6.473, 8.021, 10.611], [10.091, 1.973, 8.663], [9.047, 6.427, 10.061], [4.64, 4.308, 10.202], [7.318, 10.379, 5.607], [6.336, 0.726, 10.105], [4.284, 5.673, 11.052], [6.082, 9.16, 11.748], [7.854, 5.862, 6.322], [1.434, 7.113, 6.305], [7.677, 2.42, 14.289], [2.69, 8.769, 10.018], [1.994, 0.681, 6.04], [9.397, 4.352, 7.693], [9.616, 10.403, 15.161], [6.271, 2.61, 13.439], [1.132, 5.524, 13.934], [1.19, 4.858, 12.465], [8.511, 5.056, 10.754], [5.011, 2.874, 6.404], [5.503, 6.865, 6.104], [4.252, 7.87, 6.112], [8.038, 7.52, 10.75], [9.791, 0.933, 13.858], [1.394, 0.914, 10.665], [9.069, 6.907, 8.418], [4.816, 9.271, 5.396], [8.187, 9.71, 15.268], [2.707, 5.857, 10.572], [7.798, 3.674, 11.233], [2.5, 8.381, 8.46], [2.096, 2.129, 6.796], [8.59, 2.023, 6.597], [2.462, 10.058, 10.997], [5.71, 4.23, 5.823], [5.738, 3.947, 9.088], [1.275, 5.132, 10.861], [6.598, 3.791, 12.364], [5.561, 0.184, 11.447], [8.848, 2.609, 11.875], [1.685, 7.072, 7.925], [0.053, 6.23, 6.186], [9.991, 10.393, 6.313], [1.025, 9.971, 6.539], [5.349, 6.841, 10.6], [6.66, 10.376, 8.775], [6.28, 5.552, 6.611], [3.852, 8.416, 7.579], [5.303, 1.534, 5.522], [3.381, 3.003, 6.37], [5.571, 2.79, 7.949], [1.128, 8.597, 5.71], [5.103, 2.759, 14.53], [5.718, 0.02, 5.97], [2.946, 6.941, 5.619], [1.182, 0.215, 18.806], [6.231, 8.551, 15.2], [6.456, 9.264, 20.784], [6.437, 9.587, 17.41], [2.699, 5.636, 16.811], [6.453, 4.017, 20.785], [9.491, 3.247, 17.306], [8.206, 3.691, 22.596], [8.205, 8.942, 22.597], [4.703, 5.131, 21.079], [1.681, 9.536, 12.306], [1.172, 5.427, 18.932], [10.055, 1.567, 18.354], [9.954, 9.265, 20.781], [1.212, 1.249, 22.544], [8.204, 10.38, 21.071], [0.902, 4.524, 17.083], [2.993, 1.506, 18.444], [7.784, 3.523, 16.224], [9.957, 1.29, 20.59], [4.706, 1.249, 22.543], [2.952, 4.018, 20.786], [4.595, 10.434, 18.908], [10.161, 0.626, 16.583], [4.706, 10.379, 21.072], [4.706, 5.234, 18.956], [1.203, 3.689, 22.604], [8.323, 0.577, 18.897], [9.651, 8.646, 17.322], [6.455, 6.541, 20.594], [2.954, 7.795, 22.175], [1.423, 2.746, 18.114], [2.954, 2.542, 22.171], [3.942, 1.128, 14.951], [9.955, 2.544, 22.172], [2.586, 8.13, 16.636], [1.066, 9.354, 17.15], [1.2, 8.942, 22.598], [1.204, 5.129, 21.078], [9.784, 6.992, 18.596], [2.537, 1.334, 13.759], [2.957, 1.295, 20.584], [6.912, 1.845, 16.772], [2.868, 6.817, 18.436], [4.7, 3.689, 22.599], [8.75, 6.734, 15.106], [6.565, 6.382, 18.436], [9.958, 4.014, 20.785], [8.198, 1.252, 22.541], [4.733, 2.528, 18.291], [1.211, 6.501, 22.548], [1.203, 10.381, 21.07], [7.956, 7.935, 18.921], [2.959, 6.545, 20.591], [2.953, 9.269, 20.789], [9.954, 6.541, 20.594], [8.206, 6.501, 22.549], [0.995, 4.405, 15.063], [6.412, 0.957, 18.359], [6.453, 1.291, 20.585], [4.706, 8.938, 22.597], [6.456, 7.793, 22.176], [2.907, 0.646, 16.676], [8.28, 5.424, 19.0], [9.955, 7.797, 22.173], [1.192, 7.986, 18.716], [6.392, 4.556, 17.268], [6.453, 2.544, 22.169], [8.206, 5.131, 21.076], [4.705, 6.498, 22.553], [10.476, 6.706, 13.938], [0.428, 9.381, 15.045], [8.809, 2.02, 13.292], [7.364, 7.549, 13.981], [8.212, 4.942, 14.918], [10.027, 6.012, 16.829], [4.782, 7.69, 18.354], [7.325, 7.321, 16.624], [4.064, 6.389, 13.856], [5.155, 9.129, 18.195], [7.962, 8.683, 17.536], [4.982, 10.004, 14.702], [4.649, 7.126, 15.094], [0.982, 0.863, 12.858], [3.151, 6.927, 15.762], [2.433, 6.579, 14.212], [5.176, 4.015, 18.101], [1.271, 8.259, 13.708]]}, "structure_after_r2SCAN": {"cell_angstrom": [10.5, 10.5, 28.0], "elements": "O Si O Si O O O O O O Si O Si O O O O Si O Si O O O Si O O Si O O O O Si Si Si O O Si O Si O O O O O O O Si Si Si O Si O Si Si O Si O O O O Si O Si Si O O O O O O Si O O Hf O O O O O O O Hf O O Hf O O Hf Hf Hf Hf O O O O O Hf O O O O O Hf O Hf Hf Hf O Hf O Hf Hf O O O Hf O Hf Hf O O O O Hf O O O O O O Hf O O Hf O O Hf O O Hf Hf O O O Be O O O O O Be Be Be O O Mg Be O Be Mg", "tags": "1000110001011011010110111001100111110001110011100010011110000100000001001121121222111222111222112121122121211221121121122122122221122211211222111111111111111111", "positions_angstrom": [[1.124, 3.69, 10.06], [8.499, 0.38, 6.619], [6.005, 5.307, 8.212], [9.253, 5.872, 7.154], [3.924, 0.26, 11.149], [7.068, 3.358, 9.791], [2.183, 1.842, 8.4], [8.112, 10.235, 8.062], [0.698, 2.908, 6.48], [6.353, 8.831, 9.225], [9.8, 2.844, 7.327], [0.162, 6.324, 10.371], [1.033, 2.151, 9.494], [5.594, 0.103, 7.593], [4.278, 5.61, 12.59], [5.914, 1.317, 12.534], [1.512, 9.627, 8.069], [6.475, 8.057, 10.629], [10.091, 1.973, 8.663], [9.055, 6.505, 10.047], [4.641, 4.308, 10.197], [7.318, 10.379, 5.607], [6.347, 0.76, 10.075], [4.284, 5.69, 11.011], [6.044, 9.223, 11.734], [7.854, 5.862, 6.322], [1.434, 7.113, 6.305], [7.621, 2.533, 14.176], [2.696, 8.793, 10.014], [1.994, 0.681, 6.04], [9.397, 4.352, 7.693], [9.45, 10.517, 14.973], [6.212, 2.72, 13.327], [1.027, 5.614, 13.765], [1.173, 4.892, 12.341], [8.492, 5.15, 10.718], [5.011, 2.874, 6.404], [5.503, 6.865, 6.104], [4.252, 7.87, 6.112], [8.063, 7.615, 10.741], [9.703, 1.021, 13.686], [1.373, 0.962, 10.629], [9.069, 6.907, 8.418], [4.816, 9.271, 5.396], [8.004, 9.861, 15.037], [2.728, 5.902, 10.469], [7.803, 3.761, 11.17], [2.5, 8.381, 8.46], [2.096, 2.129, 6.796], [8.59, 2.023, 6.597], [2.454, 10.112, 10.952], [5.71, 4.23, 5.823], [5.738, 3.947, 9.088], [1.288, 5.192, 10.752], [6.579, 3.896, 12.266], [5.536, 0.246, 11.399], [8.866, 2.717, 11.791], [1.685, 7.072, 7.925], [0.053, 6.23, 6.186], [9.991, 10.393, 6.313], [1.025, 9.971, 6.539], [5.379, 6.852, 10.614], [6.66, 10.376, 8.775], [6.28, 5.552, 6.611], [3.852, 8.416, 7.579], [5.303, 1.534, 5.522], [3.381, 3.003, 6.37], [5.571, 2.79, 7.949], [1.128, 8.597, 5.71], [5.031, 2.905, 14.395], [5.718, 0.02, 5.97], [2.946, 6.941, 5.619], [0.997, 0.405, 18.591], [6.091, 8.697, 14.953], [6.263, 9.467, 20.548], [6.254, 9.765, 17.172], [2.54, 5.795, 16.615], [6.26, 4.22, 20.549], [9.316, 3.426, 17.117], [8.013, 3.894, 22.36], [8.013, 9.146, 22.361], [4.511, 5.335, 20.843], [1.664, 9.617, 12.263], [0.976, 5.624, 18.712], [9.875, 1.734, 18.13], [9.762, 9.469, 20.544], [1.019, 1.452, 22.308], [8.011, 10.583, 20.835], [0.718, 4.691, 16.894], [2.809, 1.692, 18.218], [7.612, 3.709, 16.046], [9.765, 1.494, 20.354], [4.513, 1.452, 22.307], [2.759, 4.222, 20.55], [4.405, 10.62, 18.672], [9.988, 0.779, 16.369], [4.513, 10.582, 20.836], [4.504, 5.425, 18.723], [1.01, 3.892, 22.368], [8.135, 0.749, 18.674], [9.455, 8.848, 17.129], [6.262, 6.745, 20.358], [2.761, 7.998, 21.939], [1.242, 2.922, 17.89], [2.761, 2.745, 21.935], [3.822, 1.287, 14.791], [9.762, 2.748, 21.936], [2.4, 8.293, 16.391], [0.899, 9.525, 16.946], [1.008, 9.145, 22.362], [1.012, 5.333, 20.842], [9.588, 7.188, 18.366], [2.45, 1.527, 13.584], [2.764, 1.498, 20.347], [6.728, 2.039, 16.581], [2.69, 6.998, 18.215], [4.508, 3.892, 22.363], [8.615, 6.871, 14.875], [6.369, 6.578, 18.195], [9.765, 4.217, 20.549], [8.005, 1.455, 22.305], [4.521, 2.732, 18.03], [1.018, 6.705, 22.311], [1.011, 10.585, 20.834], [7.746, 8.117, 18.691], [2.766, 6.748, 20.355], [2.76, 9.473, 20.553], [9.762, 6.744, 20.358], [8.014, 6.704, 22.313], [0.837, 4.511, 14.899], [6.232, 1.122, 18.134], [6.26, 1.495, 20.349], [4.513, 9.142, 22.361], [6.263, 7.996, 21.94], [2.72, 0.79, 16.469], [8.09, 5.614, 18.754], [9.762, 8.001, 21.937], [1.013, 8.176, 18.495], [6.198, 4.751, 17.042], [6.26, 2.747, 21.933], [8.014, 5.334, 20.84], [4.512, 6.702, 22.317], [10.366, 6.787, 13.724], [0.234, 9.462, 14.872], [8.76, 2.139, 13.188], [7.218, 7.664, 13.751], [8.065, 5.091, 14.716], [9.861, 6.203, 16.605], [4.592, 7.892, 18.132], [7.175, 7.502, 16.386], [3.956, 6.45, 13.75], [4.962, 9.326, 17.943], [7.77, 8.856, 17.308], [4.793, 10.135, 14.491], [4.512, 7.263, 14.939], [0.905, 0.95, 12.723], [3.008, 7.07, 15.577], [2.321, 6.667, 14.048], [4.969, 4.216, 17.849], [1.172, 8.344, 13.607]]}, "run_times": ["melt and quench of 2 cells with the learned potential PET-MAD, 64 runs (160 atoms): 1,995 to 9,053 s each on 4 vCPUs (AMD EPYC, Intel Xeon).", "r²SCAN relaxation, 128 runs (160 atoms): 138 to 1,126 s each on 16 vCPUs (AMD EPYC, Intel Xeon).", "HSE06 single point, 4 runs (160 atoms): 583 to 738 s each on 16 vCPUs (Intel Xeon)."]}